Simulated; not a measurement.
{"formula": "SiC", "space_group": "F-43m", "property": "a dopant's or impurity's charge states, levels and formation energy", "of": {"defect": "interstitial Zn"}, "series": ["Guests between the atoms in SiC (F-43m)", "Zn between the atoms in different crystals"], "results": {"r²SCAN": {"method": {"name": "r²SCAN supercell at one k-point, searched from several starting structures in PBEsol, corrected for its size, and set against HSE06's band edges, with the energies of the states that are stable or nearly so from a larger supercell of 144 atoms", "program": "VASP 6.6.1 for the supercells and the alignment of the band edges, and our DFT code for the host's permittivities, gap in HSE06 and competing phases, with our own scripts for the search, the relaxations and the size correction", "known_error": "As it's run here, against 10 measured levels of interstitials (all in Si or Ge), this method was 0.08 eV off on average, or 7% of the gap (18% at worst), where guessing mid-gap is 27% off. Any that it didn't find in the gap (2) count as at its edge. That passed our mark. The tests of the method as it's run here weren't blind: the calculation, and our rules for which values count, were refined after results on those cases had been seen, though nothing was fitted to them. Formation energies were checked only for 8 interstitial 3d metals in Si, and were 0.43 eV (16%) from measured ones on average, and mostly too low.", "formation_energies": "They are VASP's, all lowered by 0.08 eV, which is our DFT code's difference from it on single points at a charge of +2, each with its own elements. That is because VASP's PAW files here are lighter."}, "values": {"host_band_gap_in_HSE06_eV": 2.23, "stable_charges": [2, 1, 0], "further_charges_may_be_stable": true, "transition_levels": [{"charges": "+2/+1", "rests_on": "a hydrogen-like model with r²SCAN's band mass", "above_valence_band_eV": 2.06, "below_conduction_band_eV": 0.17, "kind": "shallow donor"}, {"charges": "+1/0", "rests_on": "a hydrogen-like model with r²SCAN's band mass", "above_valence_band_eV": 2.19, "below_conduction_band_eV": 0.04, "kind": "shallow donor"}], "formation_energy_with_fermi_level_at_valence_band_top_eV": {"+2": 3.15, "+1": 5.21, "0": 7.39}, "formation_energy_with_fermi_level_in_mid_gap_eV": 5.38, "growth_for_these_energies": {"favours_the_defect": "most", "chemical_potentials_from_elements_at_0_K_eV": {"Zn": 0.0}, "in_equilibrium_with": ["elemental Zn"]}}, "bader_charges": {"method": "Bader's partition of r²SCAN's density in our DFT code, on VASP's structures and spins, in units of e. They are usually much smaller than formal charges.", "by_the_cell's_charge": {"+2": {"guest": 0.86, "nearest_neighbours": [{"element": "Si", "count": 6, "mean_charge": 2.84, "in_the_perfect_crystal": 2.89}, {"element": "C", "count": 4, "mean_charge": -2.71, "in_the_perfect_crystal": -2.89}]}}}, "second_code": {"method": "Our DFT code repeated the stable states in r²SCAN as single points on VASP's structures and spins, with its own PAW files and its own energies of the elements. It then searched each for a lower electronic state, with the spin free and the atoms held. The structures, the band edges, any change in a larger supercell and any hydrogen-like estimate are taken from the first calculation, so those aren't checked.", "formation_energy_from_the_elements_in_mid_gap": {"VASP_eV": 5.46, "dft_eV": 5.38, "difference_as_percent": -1.5}, "search_by_charge": {"+2": "It found no state more than 0.05 eV lower."}}}, "HSE06": {"method": {"name": "HSE06 supercell at one k-point, with the atoms relaxed from where r²SCAN left them after a search in PBEsol, and corrected for its size, with r²SCAN's changes of energy in a larger supercell of 144 atoms", "program": "Our DFT code, after the semilocal runs in VASP 6.6.1, with our own scripts for the search, the relaxations and the size correction", "known_error": "As it's run here, against 9 measured levels of interstitials (all in Si or Ge), this method was 0.13 eV off on average, or 12% of the gap (28% at worst), where guessing mid-gap is 26% off. Any that it didn't find in the gap (2) count as at its edge. That missed our pass mark, since it lacked over a fifth of the levels. It gave no value for 1 more. The tests of the method as it's run here weren't blind: the calculation, and our rules for which values count, were refined after results on those cases had been seen, though nothing was fitted to them."}, "values": {"host_band_gap_eV": 2.23, "stable_charges": [2, 1, 0], "further_charges_may_be_stable": true, "transition_levels": [{"charges": "+2/+1", "rests_on": "a hydrogen-like model with r²SCAN's band mass", "above_valence_band_eV": 2.06, "below_conduction_band_eV": 0.17, "kind": "shallow donor"}, {"charges": "+1/0", "rests_on": "a hydrogen-like model with r²SCAN's band mass", "above_valence_band_eV": 2.19, "below_conduction_band_eV": 0.04, "kind": "shallow donor"}]}}, "DD-RSH-CAM": {"method": {"name": "DD-RSH-CAM supercell at one k-point, with the atoms relaxed from where r²SCAN left them after a search in PBEsol, and corrected for its size, with r²SCAN's changes of energy in a larger supercell of 144 atoms", "program": "Our DFT code, after the semilocal runs in VASP 6.6.1, with our own scripts for the search, the relaxations and the size correction", "known_error": "As it's run here, against 9 measured levels of interstitials (all in Si or Ge), this method was 0.23 eV off on average, or 20% of the gap (54% at worst), and mostly too high, where guessing mid-gap is 26% off. Any that it didn't find in the gap (2) count as at its edge. That missed our pass mark, since it lacked over a fifth of the levels. It gave no value for 1 more. The tests of the method as it's run here weren't blind: the calculation, and our rules for which values count, were refined after results on those cases had been seen, though nothing was fitted to them."}, "values": {"host_band_gap_eV": 2.44, "stable_charges": [2, 1, 0], "further_charges_may_be_stable": true, "transition_levels": [{"charges": "+2/+1", "rests_on": "a hydrogen-like model with r²SCAN's band mass", "above_valence_band_eV": 2.27, "below_conduction_band_eV": 0.17, "kind": "shallow donor"}, {"charges": "+1/0", "rests_on": "a hydrogen-like model with r²SCAN's band mass", "above_valence_band_eV": 2.4, "below_conduction_band_eV": 0.04, "kind": "shallow donor"}]}}}, "agreement": "The functionals r²SCAN, HSE06 and DD-RSH-CAM agree that this defect can turn positive (a donor level), and that it is stable at a charge of +2, +1 and 0. A level counts here however deep it is, and needn't dope the crystal. Further charges may be stable in each. Of the levels that can be compared, (+2/+1) differs most: r²SCAN, HSE06 and DD-RSH-CAM make it shallow by the same hydrogen-like model, and differ by 1% of the gap. These results aren't independent: the hybrids start from r²SCAN's structures and spins, or from each other's, and try no other charge, and r²SCAN takes HSE06's band edges.", "formation_energy_from_the_elements_in_mid_gap": {"about": "The guest comes from its element at 0 K, and any atom that it replaces returns to its own, so no compound limits their chemical potentials. The Fermi level is in the middle of HSE06's gap, and each method has its own lowest charge there. The elements have r²SCAN's structures and magnetic orders in each method, but for weak moments and moves worth under 0.05 eV, and any change that r²SCAN found in a larger supercell is added in each. Unless it's noted otherwise, the r²SCAN and rev-vdW-DF2 values are VASP's, shifted by our DFT code's difference from it on single points in r²SCAN. The HSE06 value comes from the same code and supercells as its levels, with no dispersion forces. The rev-vdW-DF2 value comes from single points in VASP on r²SCAN's structures and spins, at each charge within 0.5 eV of the lowest in r²SCAN. HSE06's and rev-vdW-DF2's formation energies haven't been checked against measurements.", "r²SCAN": {"program": "VASP, shifted towards our DFT code", "charge": 2, "energy_eV": 5.38}, "HSE06": {"program": "our DFT code", "charge": 2, "energy_eV": 5.57, "by_charge_with_fermi_level_at_valence_band_top_eV": {"+2": 3.34}}, "rev-vdW-DF2": {"program": "VASP, shifted towards our DFT code", "charge": 2, "energy_eV": 5.61}, "agreement": {"on_the_sign": "they agree", "spread_eV": 0.23, "spread_as_percent_of_the_mean_size": 4}}, "explaining_quantities": {"about": "These are for the first supercell, and the charges that came out stable, except those whose energy is only an estimate. Each functional relaxes from the last one's structure, and stops once it's predicted to gain under 8 meV more (16 in r²SCAN, after its first step), so distances may be a few hundredths of an Å off its own minimum, or still the last one's. One k-point can split bonds that should be equal, by as much as 6% for a soft centre in a narrow gap, and so a splitting of that size doesn't show a real distortion. A guest's move off its site may be false too. Orbitals are Kohn–Sham ones at the supercell's one k-point, which misses the band edges, and count from that functional's own valence-band top with no correction for the cell's charge, so they aren't transition levels. The nearest atoms needn't all be bonded.", "host_band_edges_on_r²SCAN's_structure_with_the_mean_potentials_aligned": {"r²SCAN": {"valence_band_top_eV": 0.0, "conduction_band_bottom_eV": 1.72}, "HSE06": {"valence_band_top_eV": -0.49, "conduction_band_bottom_eV": 1.74}}, "host_static_permittivity_in_r²SCAN_principal_values": [9.9, 9.9, 9.9], "r²SCAN": {"moments_and_shares": "within VASP's atomic spheres", "by_charge": {"+2": {"no_atom_moved_in_this_functional": true, "nearest_atoms_Å": {"C": [1.95, 1.95, 1.95, 1.95], "Si": [2.34, 2.34, 2.34, 2.34, 2.34, 2.35]}, "largest_move_of_a_host_atom_Å": 0.17, "the_cell's_moment_μB": 0, "highest_filled_orbital": {"eV": -0.24, "percent_on_the_guest": 2}, "lowest_empty_orbital": {"eV": 2.24, "percent_on_the_guest": 6}}}}, "HSE06": {"moments_and_shares": "Hirshfeld's and Voronoi's, in our DFT code", "by_charge": {"+2": {"no_atom_moved_in_this_functional": true, "nearest_atoms_Å": {"C": [1.95, 1.95, 1.95, 1.95], "Si": [2.34, 2.34, 2.34, 2.34, 2.34, 2.35]}, "largest_move_of_a_host_atom_Å": 0.17, "the_cell's_moment_μB": 0, "highest_filled_orbital": {"eV": -0.26, "percent_on_the_guest": 1}, "lowest_empty_orbital": {"eV": 2.78, "percent_on_the_guest": 2}}}}, "DD-RSH-CAM": {"moments_and_shares": "Hirshfeld's and Voronoi's, in our DFT code", "by_charge": {"+2": {"no_atom_moved_in_this_functional": true, "nearest_atoms_Å": {"C": [1.95, 1.95, 1.95, 1.95], "Si": [2.34, 2.34, 2.34, 2.34, 2.34, 2.35]}, "largest_move_of_a_host_atom_Å": 0.17, "the_cell's_moment_μB": 0, "highest_filled_orbital": {"eV": -0.27, "percent_on_the_guest": 0}, "lowest_empty_orbital": {"eV": 3.0, "percent_on_the_guest": 2}}}}}, "structure": {"host": {"relaxed_in": "r²SCAN", "relaxed_by": "our DFT code", "cell": {"a": 4.357}, "sites": [["Si", "4a", 0, 0, 0], ["C", "4c", 0.25, 0.25, 0.25]], "starting_structure": "a measured one from the Crystallography Open Database"}, "defect_in_r²SCAN": {"supercell_vectors_Å": [[0.0, -4.357, 8.713], [8.713, 0.0, 4.357], [-4.357, 8.713, 0.0]], "the_16_nearest_atoms_from_the_guest_by_charge_Å": {"+2": [["C", 1.12, 1.12, -1.13], ["C", -1.12, 1.12, 1.13], ["C", 1.12, -1.13, 1.12], ["C", -1.13, -1.13, -1.12], ["Si", 0.0, 2.34, 0.0], ["Si", 2.34, -0.01, 0.0], ["Si", -0.01, -0.01, -2.34], ["Si", -2.34, 0.0, 0.0], ["Si", 0.0, 0.0, 2.34], ["Si", -0.01, -2.35, 0.0], ["C", 3.29, 1.11, 1.1], ["C", -1.1, 3.29, -1.11], ["C", -1.12, 1.1, -3.3], ["C", -1.11, -1.11, 3.29], ["C", 1.1, -3.3, -1.11], ["C", 1.11, 3.29, 1.11]]}}}, "notes": {"on all the methods": ["Charges from +2 to 0 were calculated, in a supercell of 72 atoms whose images lie 9.7 Å apart. There, at one mean-value k-point, away from Γ, VASP relaxed 23 defect structures with PBEsol, and then, with r²SCAN, the best at each charge that the defect held. A relaxation stops, often at its first step in the second functional, once it is predicted to gain under 4 meV more in the first or 8 meV in the second (16 after its first step), and that gain is counted. One that runs out of steps may have up to 50 meV left. The size correction (after Kumagai and Oba) uses a static permittivity of 9.9. Of the structures in PBEsol, 12 began from random places, at a charge of +2. Where PBEsol left other forms near the best there, the lowest few were relaxed in r²SCAN too. Last, two in PBEsol began from the best structure of a nearby charge. That stage found no clearly lower state that is counted.", "At a charge of +2, it has 4 C at 1.95 Å and 6 Si at 2.34 Å.", "No run was made at a negative charge, since the search stops where PBEsol shows no level of the defect's own for more electrons, so such a state isn't ruled out.", "Only its likeliest places and some random ones were calculated, so a lower one may have been missed.", "A guest that takes a host atom's site, and leaves that atom between the others, can count as this defect too, but the search often misses such forms. The values aren't compared with those of the two as separate defects, which may cost less.", "Only the nearest neighbours are listed, so longer bonds may be left out.", "Every value leaves out spin–orbit coupling, which in r²SCAN hardly changes the host's gap.", "The host was relaxed with its symmetry kept. On a coarser k-mesh that both codes took, VASP's gap with the supercell's PAW files differs from our DFT code's in HSE06 by +0.004 eV (+0.2%), and in DD-RSH-CAM by +0.025 eV (+1.0%).", "DD-RSH-CAM's share of exact exchange comes from the electronic permittivity in r²SCAN, and wasn't made self-consistent. Fitted to the screening in the random-phase approximation on r²SCAN's bands, its inverse range is 1.45 Å⁻¹.", "The search can still miss a lower structure. In 91 settled defects of a random sample, twelve further random starting structures at each charge that they held lowered the least energy at some Fermi level by over 0.1 eV in 11, in r²SCAN's first supercell. The median of those falls was 0.4 eV (17% of the gap), and the largest 1.9 eV. Counting unstable charges too, 27 of 424 states fell by over 0.1 eV. This record's values include no such further random structures.", "To scale any error here, 0.1 eV is 4.5% of this crystal's gap in HSE06. The tests and other runs of ours that the methods' notes cite mostly used earlier builds of the programs."], "on r²SCAN": ["Aligned by the mean electrostatic potential, HSE06's valence-band top lies 0.49 eV below r²SCAN's, and its conduction-band bottom 0.01 eV above r²SCAN's, whose gap is 1.72 eV with the supercell's settings. Unless it is said below, a deep level stays put while those edges move, so its depth changes by that edge's shift.", "With r²SCAN, VASP also relaxed the states that are stable or nearly so in a larger supercell, of 144 atoms whose images lie 12.7 Å apart, and corrected them likewise. That changed their energies by −0.09 eV at +2. The results include those changes, while the structures are the first cell's. Any other charge takes the change of the nearest one that was repeated. Counting from the valence-band top, the first cell alone gave (+2/+1) shallow, about 0.17 eV from the conduction-band bottom by a hydrogen-like model; (+1/0) shallow, about 0.041 eV from the conduction-band bottom by a hydrogen-like model.", "The level (+2/+1) is shallow: no deeper state of its electron was found by a search that began in PBEsol, and a hydrogen-like model with a calculated band mass of 0.29 free-electron masses binds it by roughly 0.17 eV. The level (+1/0) is shallow: no deeper state of its electron was found by a search that began in PBEsol, and a hydrogen-like model with a calculated band mass of 0.29 free-electron masses binds it by roughly 0.041 eV.", "The chemical potentials rest on energies at 0 K in r²SCAN, by our DFT code, of the elements, the host and any competing phases, each relaxed within its symmetry and searched for lower magnetic states in small cells. Those phases were picked from lists of known and predicted crystals by earlier calculations and learned potentials' estimates, so one may have been missed. Unmeasured cells that seem to be only the host with a little of the guest weren't counted."], "on HSE06": ["Our DFT code then relaxed the perfect cell and four of the defect's structures in HSE06, on the same lattice. The perfect cell's atoms hardly moved. The valence-band top is the perfect cell's highest level, moved by HSE06's step from its k-point to the true top, and the gap of 2.2 eV is HSE06's by our DFT code.", "At each structure's end our DFT code searched for a lower electronic state, with the net spin free. The atoms were held in that search, so it can miss a state that is lower only once they have moved. For the states that count it found none more than 0.03 eV lower.", "With r²SCAN, VASP also relaxed the states that are stable or nearly so in a larger supercell, of 144 atoms whose images lie 12.7 Å apart, and corrected them likewise. That changed their energies by −0.09 eV at +2. HSE06 wasn't run in that cell, and its energies at those charges are given the same changes. Any other charge takes the change of the nearest one that was repeated.", "As the Fermi level rises through the gap, the defect's charge goes from +2 to +1, then 0. (+2/+1) is shallow: no deeper state of its electron was found, and a hydrogen-like model with a calculated band mass of 0.29 free-electron masses binds it by roughly 0.17 eV. (+1/0) is shallow: no deeper state of its electron was found, and a hydrogen-like model with a calculated band mass of 0.29 free-electron masses binds it by roughly 0.041 eV. No negative state was found to be stable in the gap.", "Counting from the valence-band top, the study from r²SCAN's energies, in the same gap, has (+2/+1) shallow, about 0.17 eV from the conduction-band bottom by a hydrogen-like model; (+1/0) shallow, about 0.041 eV from the conduction-band bottom by a hydrogen-like model.", "In HSE06 some of the charge is in a band at a charge of +1 and 0, so those are left out.", "The defect's own relaxation in HSE06 gained 0.00 eV at +2.", "These further numbers aren't settled. States at a charge of +1 and 0 aren't counted, since some of the charge is in a band. If they are counted, then by HSE06's own states, at +2, +1 and 0, (+2/+1) lies 0.10 eV below the conduction-band bottom, and (+1/0) lies 1.57 eV inside the conduction band. The energy of so spread an electron depends on the cell. At its one k-point, the perfect crystal's lowest empty level lies 0.73 eV above the conduction-band bottom, and the electron gains up to 0.18 eV by exchange with itself.", "A shallow level's depth isn't the hybrid's own, since the model takes the mass and permittivity that the study in r²SCAN used."], "on DD-RSH-CAM": ["Our DFT code then relaxed the perfect cell and four of the defect's structures in DD-RSH-CAM, on the same lattice. The perfect cell's atoms hardly moved. The valence-band top is the perfect cell's highest level, moved by DD-RSH-CAM's step from its k-point to the true top, and the gap of 2.4 eV is DD-RSH-CAM's by our DFT code. DD-RSH-CAM's share of exact exchange falls from 100% at short range to 15% at long range, which is the inverse of the crystal's electronic permittivity, and is half way between at 0.3 Å.", "At each structure's end our DFT code searched for a lower electronic state, with the net spin free. The atoms were held in that search, so it can miss a state that is lower only once they have moved. For the states that count it found none more than 0.03 eV lower.", "With r²SCAN, VASP also relaxed the states that are stable or nearly so in a larger supercell, of 144 atoms whose images lie 12.7 Å apart, and corrected them likewise. That changed their energies by −0.09 eV at +2. DD-RSH-CAM wasn't run in that cell, and its energies at those charges are given the same changes. Any other charge takes the change of the nearest one that was repeated.", "As the Fermi level rises through the gap, the defect's charge goes from +2 to +1, then 0. (+2/+1) is shallow: no deeper state of its electron was found, and a hydrogen-like model with a calculated band mass of 0.29 free-electron masses binds it by roughly 0.17 eV. (+1/0) is shallow: no deeper state of its electron was found, and a hydrogen-like model with a calculated band mass of 0.29 free-electron masses binds it by roughly 0.041 eV. No negative state was found to be stable in the gap.", "Counting from the valence-band top, the study from r²SCAN's energies, in HSE06's gap of 2.2 eV, has (+2/+1) shallow, about 0.17 eV from the conduction-band bottom by a hydrogen-like model; (+1/0) shallow, about 0.041 eV from the conduction-band bottom by a hydrogen-like model.", "In DD-RSH-CAM some of the charge is in a band at a charge of +1 and 0, so those are left out.", "The defect's own relaxation in DD-RSH-CAM gained 0.00 eV at +2.", "These further numbers aren't settled. States at a charge of +1 and 0 aren't counted, since some of the charge is in a band. If they are counted, then by DD-RSH-CAM's own states, at +2, +1 and 0, (+2/+1) lies 0.25 eV below the conduction-band bottom, and (+1/0) lies 1.38 eV inside the conduction band. The energy of so spread an electron depends on the cell. At its one k-point, the perfect crystal's lowest empty level lies 0.74 eV above the conduction-band bottom, and the electron gains up to 0.31 eV by exchange with itself.", "A shallow level's depth isn't the hybrid's own, since the model takes the mass and permittivity that the study in r²SCAN used."]}, "run_times": ["HSE06 single point, with a search for lower states, in our DFT code (72 atoms): 85 s on 8 vCPUs (AMD EPYC).", "HSE06 relaxation, with a search for lower states, in our DFT code (72 atoms): 34 s on 8 vCPUs (AMD EPYC).", "HSE06 band edges of the host in our DFT code (2 atoms): 5 s on 16 vCPUs (AMD EPYC).", "HSE06 relaxation, with a search for lower states, in our DFT code, 4 runs (73 atoms): 10 to 26 s each on one H200.", "DD-RSH-CAM single point, with a search for lower states, in our DFT code (72 atoms): 107 s on 8 vCPUs (AMD EPYC).", "DD-RSH-CAM relaxation, with a search for lower states, in our DFT code (72 atoms): 48 s on 8 vCPUs (AMD EPYC).", "DD-RSH-CAM band edges of the host in our DFT code (2 atoms): 7 s on 16 vCPUs (AMD EPYC).", "DD-RSH-CAM relaxation, with a search for lower states, in our DFT code, 4 runs (73 atoms): 20 to 29 s each on one H200.", "HSE06 single point of a reference in our DFT code (2 atoms): 23 s on 8 vCPUs (AMD EPYC).", "r²SCAN single point, with a search for lower states, in our DFT code, 2 runs (72 to 73 atoms): 22 to 36 s each on 8 vCPUs (AMD EPYC).", "r²SCAN single point of a reference in our DFT code (2 atoms): 4 s on 8 vCPUs (AMD EPYC)."]}